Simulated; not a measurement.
{"formula": "LaCrAl4", "space_group": "Pmma", "property": "Bader charges", "method": {"name": "r²SCAN, with Bader's analysis of the density", "program": "our DFT code", "known_error": "In our tests on over 100 crystals, our DFT code's and VASP's mean charges of an element differed by 0.01 e in the median, and by about 0.3 e at most, in perchlorates, where our DFT code's match a calculation with all the electrons."}, "notes": ["Sites are numbered by element in the order of the structure's list, and are given only where an element's atoms differ by 0.05 e or more.", "A Bader charge is not an oxidation state: in a salt it's usually smaller, and in an alloy it also counts how the atoms share the space.", "Our own script averages the atoms' charges, and gives any maximum of the density on a bond between two like atoms of a non-metal or metalloid to those atoms.", "Electrons between the atoms, as in an electride, count as an atom's unless the density has a maximum there.", "The remaining notes are on the crystal's structure and ground state.", "r²SCAN puts the magnetic metals Cr, Fe and Co too low in energy beside many of their compounds, so one that has been made can seem unstable, most of all where that element is among its competing phases.", "r²SCAN can give a metal moments that are too large, or that the real one lacks, and can choose the wrong order."], "values": {"mean_charges_e": {"La": 1.2, "Cr": -1.62, "Al": 0.1}, "charges_of_unlike_sites_e": {"Al1": 0.58, "Al2": 0.0, "Al3": -0.08}, "mean_basin_volumes_Å3": {"La": 23.4, "Cr": 22.4, "Al": 17.7}}, "structure": {"cell": {"a": 7.912, "b": 4.184, "c": 7.046}, "sites": [["La", "2e", 0.25, 0, 0.3768], ["Cr", "2e", 0.25, 0, 0.7956], ["Al", "2a", 0, 0, 0], ["Al", "2f", 0.25, 0.5, 0.0381], ["Al", "4j", 0.0605, 0.5, 0.706]], "relaxed_in": "r²SCAN", "starting_structure": "a calculated one from the Alexandria database"}, "ground_state": {"method": "r²SCAN", "program": "our DFT code", "energy_above_hull_meV_per_atom": 95, "magnetic_order": "ferromagnetic"}, "run_times": {"this_property": ["Our DFT code, r²SCAN single point with Bader charges (12 atoms, 400 k-points, spin-polarised): 46 s on 16 vCPUs (AMD EPYC)."]}}